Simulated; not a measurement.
{"formula": "AgAu6In", "space_group": "Amm2", "property": "plasma frequency and Fermi velocity", "method": {"name": "r²SCAN", "program": "The DFT code and BoltzTraP2 26.3.1", "known_error": "In our tests on 28 metals, its plasma frequencies missed the measured ones by 13% in the median and were mostly too high, most of all in the magnets Fe and FeSn, at 1.7 and 2.6 times the measured."}, "notes": ["BoltzTraP2 interpolated the bands from 1535 irreducible k-points. The sums over the Fermi surface are at 300 K, without spin–orbit coupling. The plasma frequency is Drude's, unscreened. All electrons are taken to have one mean free path λ, which isn't calculated. Correlations that make electrons heavier are left out."], "values": {"plasma_frequency_eV": 7.43, "rms_fermi_velocity_1e5_m_per_s": 11.7, "resistivity_times_mean_free_path_1e-16_ohm_m2": 10.8, "lowest_plasma_frequency_eV": 7.37, "highest_plasma_frequency_eV": 7.49, "resistivity_times_mean_free_path_along_best_axis_1e-16_ohm_m2": 10.5, "resistivity_times_mean_free_path_along_worst_axis_1e-16_ohm_m2": 11.0}, "structure": {"cell": {"a": 4.115, "b": 8.311, "c": 8.385}, "sites": [["Ag", "2a", 0, 0, 0], ["Au", "2a", 0, 0, 0.4919], ["Au", "2b", 0.5, 0, 0.2438], ["Au", "4d", 0, 0.248, 0.743], ["Au", "4e", 0.5, 0.2447, 0.9897], ["In", "2b", 0.5, 0, 0.7382]], "relaxed_in": "r²SCAN", "starting_structure": "a calculated one from the Alexandria database"}, "ground_state": {"method": "r²SCAN", "program": "dft", "energy_above_hull_meV_per_atom": 16, "magnetic_order": "none"}, "notes_on_the_results": {"notes": ["The plasma frequency is 7.49 eV along b, 7.43 along a and 7.37 along c, with a root mean square of 7.43. On their own k-mesh, these sums have 0.28 states per eV and atom at the Fermi level.", "The resistivity times λ is 10.5 × 10⁻¹⁶ Ω m² along a, 10.8 along b and 11.0 along c, with a harmonic mean of 10.8."]}, "run_times": {"this_property": ["r²SCAN single point with band energies (8 atoms, 300 k-points, bands at 97 k-points): 27 s on 4 vCPUs (AMD EPYC).", "r²SCAN single point with band energies, 7 runs (8 atoms, 300 k-points): from 14 s (bands at 240 k-points) to 30 s (bands at 768 k-points) on 16 vCPUs (AMD EPYC), summing to 2.7 min.", "BoltzTraP2, band interpolation and Boltzmann transport, 4 runs (8 atoms, 5 bands): from 12 s (240 irreducible k-points) to 26 s (1,535 irreducible k-points) on 4 vCPUs (AMD EPYC), summing to 65 s.", "Together these used 49 vCPU-minutes."]}}